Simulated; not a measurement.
{"formula": "Ba2DyCu4O8", "space_group": "Cmmm", "property": "plasma frequency and Fermi velocity", "method": {"name": "r²SCAN", "program": "Our DFT code and BoltzTraP2 26.3.1", "known_error": "In our tests on 28 metals, its plasma frequencies missed the measured ones by 13% in the median and were mostly too high, most of all in the magnets Fe and FeSn, at 1.7 and 2.6 times the measured."}, "notes": ["BoltzTraP2 interpolated the bands from 1138 irreducible k-points. The sums over the Fermi surface are at 300 K, without spin–orbit coupling. The plasma frequency is Drude's, unscreened. All electrons are taken to have one mean free path λ, which isn't calculated. Correlations that make electrons heavier are left out.", "These are the figures of the magnetic order that is given, and can change much with that order.", "The remaining notes are on the crystal's structure and ground state.", "Dy is calculated as trivalent, with its 4f electrons held in the core, so their moment and levels are left out. Its PAW file is pslibrary's, regenerated with an added f projector that was set by agreement with VASP.", "Without a U, r²SCAN can turn an insulating oxide or halide with moments into a metal.", "r²SCAN can give a metal moments that are too large, or that the real one lacks, and can choose the wrong order."], "caution": "Some of these results are doubtful; see the notes after them.", "structure": {"cell": {"a": 3.852, "b": 27.091, "c": 3.855}, "sites": [["Ba", "4i", 0, 0.1351, 0], ["Dy", "2a", 0, 0, 0], ["Cu", "4j", 0, 0.2872, 0.5], ["Cu", "4j", 0, 0.4392, 0.5], ["O", "4i", 0, 0.4474, 0], ["O", "4j", 0, 0.0523, 0.5], ["O", "4j", 0, 0.2182, 0.5], ["O", "4j", 0, 0.3544, 0.5]], "relaxed_in": "r²SCAN", "starting_structure": "a calculated one from the Materials Project"}, "values": {"plasma_frequency_eV": 2.38, "rms_fermi_velocity_1e5_m_per_s": 4.45, "resistivity_times_mean_free_path_1e-16_ohm_m2": 40.0, "lowest_plasma_frequency_eV": 0.53, "highest_plasma_frequency_eV": 3.95, "resistivity_times_mean_free_path_along_best_axis_1e-16_ohm_m2": 15.1, "resistivity_times_mean_free_path_along_worst_axis_1e-16_ohm_m2": 708}, "ground_state": {"method": "r²SCAN", "program": "our DFT code", "energy_above_hull_meV_per_atom": 0, "magnetic_order_without_4f_moments": "antiferromagnetic"}, "notes_on_the_results": {"notes": ["The plasma frequency is 3.95 eV along a, 1.08 along c and 0.53 along b, with a root mean square of 2.38. On their own k-mesh, these sums have 0.15 states per eV and atom at the Fermi level.", "The resistivity times λ is 15.1 × 10⁻¹⁶ Ω m² along a, 136 along c and 708 along b, with a harmonic mean of 40.0.", "Its free electrons move almost only along one direction. Such a metal often opens a gap by a Peierls distortion, which needs a larger cell or less symmetry than the relaxation allows."]}, "run_times": {"this_property": ["Our DFT code, r²SCAN single point with band energies, 14 runs (30 atoms, 242 k-points, spin-polarised): from 96 s (bands at 59 k-points) to 3.4 min (bands at 285 k-points) on 16 vCPUs (AMD EPYC), summing to 34 min.", "BoltzTraP2, band interpolation and Boltzmann transport, 4 runs (30 atoms, 10 bands): from 2 s (59 irreducible k-points) to 7 s (1,138 irreducible k-points) on 4 vCPUs (Intel Xeon), summing to 15 s.", "Together these used 9.0 vCPU-hours."]}}